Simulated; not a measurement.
{"material": "amorphous SiO₂/largely crystalline HfO₂ with an oxide layer of 75% Ti and 25% Pm", "family": "dipole layers between amorphous silica and largely crystalline hafnia", "design": {"dopant": "Ti", "codopant": "Pm", "share": 25}, "added_cations_1e14_per_cm2": {"Pm": 1.81, "Ti": 5.44}, "method": "Learned potentials made this structure. NEP89 quenched the two films, and PET-MAD relaxed them, and then, with every mass set to 25 u, melted the middle of the stack at 5000 K, held it at 3200 K for 4.5 ps, cooled it to 1400 K in 9 ps and then to 100 K, and relaxed it. r²SCAN in our DFT code at 500 eV (PAW, Γ point, dipole correction) then relaxed it for up to 12 steps, towards 0.12 eV/Å. Atoms tagged 0 stayed where the potentials put them, and those tagged 2 moved as one body. The undoped stacks' and crystalline oxides' values were calculated beforehand in our DFT code, with the same PAW files. A threshold shift is the vacuum step of a blank, which is the same stack with a layer of HfO₂, less this stack's. The learned potential is poor for open 4f shells, so it melted La in place of Pm, and only the DFT relaxation tells the two apart. There Pm is trivalent, with its 4f electrons held in the core, so their levels are left out of the gap.", "check_against_measurements": "This method missed its check: for six elements, differences between mean shifts were 0.32 V off, where 0.25 was allowed and predicting no change gives 0.44. That supports a large change's direction, and not its size. The other quantities are unchecked. No measured shift was compared for Pm. Measured with Ti alone, in other stacks: about +0.25 V for 1 nm of its oxide (Maeng et al., Applied Physics Letters 96, 082905, 2010).", "limits": "There is no silicon channel, gate metal or fixed charge, and the layer was put at the interface by hand. The potentials have no explicit long-range electrostatics. PET-MAD's energies favour large dipoles more than r²SCAN's do, so it probably exaggerates differences between layers. The slab's free faces can set its gap. The melt's height is fixed by an assumed volume for each oxide, which the added thickness mostly repeats.", "note": "This is one small glass. Its step scatters from glass to glass by 0.6 to 1.2 V, depending on the layer, so only the mean of many is a prediction. A state's shares are as our DFT code divides it among the atoms, and another division would give other shares.", "caution": "Some of these results are doubtful; see the notes after them.", "zero_of_the_shifts": "The blank only adds HfO₂ to HfO₂, which should shift nothing, yet its vacuum step lies 0.26 ± 0.05 V from that of the stack with no layer, for an unknown cause. So the zero of these shifts is unsure by about that much, and those from the blank were mostly more negative than the measured ones. This layer's mean shift is negative from the blank and positive from the stack with no layer, so the calculation doesn't show which way it moves a threshold.", "threshold_shift_of_all_cells_V": {"mean": -0.133, "standard_error": 0.073, "cells": 127, "mean_from_the_stack_with_no_layer": 0.135}, "r2SCAN": {"vacuum_step_hafnia_less_silica_eV": -0.988, "slab_gap_eV": 2.846, "highest_filled_state_shares": {"O": 0.96, "Si": 0.0, "Hf": 0.04, "Ti": 0.0, "Pm": 0.0}, "lowest_empty_state_shares": {"O": 0.2, "Si": 0.01, "Hf": 0.0, "Ti": 0.78, "Pm": 0.0}, "threshold_shift_V": -0.789, "largest_force_left_eV_per_angstrom": 0.09, "dopants": {"Pm": {"effective_coordination_number": 5.29, "oxygen_bond_angstrom": 2.366, "share_of_its_oxygens_on_Si": 0.18, "share_of_its_oxygens_on_Hf": 0.64}, "Ti": {"effective_coordination_number": 4.15, "oxygen_bond_angstrom": 1.857, "share_of_its_oxygens_on_Si": 0.43, "share_of_its_oxygens_on_Hf": 0.43}}, "Si_O_Si_bridges": 42, "oxygens_on_one_Si": 12, "O_O_bonds": 0}, "structure_from_the_learned_potentials": {"cell_angstrom": [10.5, 10.5, 30.0], "elements": "O O Si O Si Si Si O O O O Si O O O O O O O Si O Si O Si O Si Si O O Si O Si O O O O O Si O O Si O Si Si O O Si O O O O Si Si O O O Si O Si O O O O O O O O Si O Si Si O O O O O Hf O O Hf Hf Hf O O Hf O O O O O Hf O O Hf Hf Hf Hf O O O O O Hf O Hf O O O Hf O O O O O O O Hf Hf Hf Hf Hf O Hf Hf O O O O O O Hf O O Hf O O O Hf O O Hf O O O O Ti Ti Ti O Ti O O O O O O O O O O Ti O Ti Pm Pm O O", "tags": "10101110010010010110101010010010010000111011101000000100111001110110001011212111111121122221121212111121122121122222111111212111111121111221111111111111111111111111111", "positions_angstrom": [[3.416, 1.239, 10.279], [4.858, 1.587, 7.895], [5.028, 6.916, 9.724], [4.294, 5.002, 6.973], [0.8, 4.13, 11.391], [2.312, 1.446, 11.472], [5.038, 2.94, 15.582], [9.667, 4.363, 6.378], [8.791, 8.791, 8.521], [1.539, 2.762, 11.021], [9.619, 6.216, 8.041], [8.195, 3.984, 6.999], [4.39, 5.803, 10.718], [8.882, 0.385, 5.426], [7.023, 5.058, 6.642], [7.821, 2.444, 10.891], [2.601, 3.229, 6.162], [5.522, 9.073, 12.895], [1.274, 0.206, 11.735], [2.325, 1.642, 6.263], [3.108, 5.293, 13.0], [7.65, 1.052, 6.272], [9.277, 0.471, 9.992], [9.894, 7.629, 8.777], [1.123, 7.212, 12.899], [5.708, 5.776, 7.23], [1.197, 8.036, 6.502], [4.656, 2.232, 18.153], [0.794, 8.129, 8.099], [0.125, 5.529, 6.947], [5.688, 8.267, 10.337], [8.999, 10.402, 8.527], [2.305, 1.253, 7.866], [9.324, 0.994, 12.53], [0.942, 1.291, 5.52], [7.701, 0.554, 7.824], [5.988, 5.991, 8.818], [3.509, 1.893, 8.772], [9.861, 9.002, 12.468], [0.569, 4.194, 13.011], [3.046, 6.056, 11.567], [0.524, 9.231, 5.649], [6.506, 8.84, 11.607], [0.039, 10.431, 12.787], [3.218, 9.692, 14.35], [8.339, 3.732, 8.595], [10.314, 7.538, 11.969], [3.242, 3.494, 8.782], [4.696, 9.592, 7.338], [5.389, 7.23, 6.569], [7.774, 2.646, 6.219], [4.857, 0.524, 6.637], [4.173, 8.086, 7.246], [7.614, 5.108, 10.846], [3.883, 7.493, 8.74], [3.593, 0.827, 5.654], [8.39, 3.832, 10.207], [9.944, 4.067, 10.559], [7.841, 6.021, 12.181], [1.544, 5.079, 7.607], [6.196, 0.616, 5.739], [7.455, 7.593, 11.96], [1.732, 1.204, 16.215], [10.247, 7.532, 10.356], [0.556, 6.672, 5.881], [7.194, 10.29, 11.363], [1.715, 5.41, 10.888], [10.387, 0.167, 6.006], [2.803, 8.039, 6.386], [2.924, 4.26, 7.377], [8.344, 0.942, 11.225], [10.269, 0.291, 7.617], [5.068, 2.768, 21.266], [8.543, 1.091, 21.736], [6.108, 4.541, 22.75], [9.809, 0.627, 17.388], [1.833, 6.288, 23.727], [5.09, 6.325, 21.209], [6.544, 2.71, 16.213], [3.086, 8.088, 17.918], [6.491, 6.157, 18.182], [0.475, 9.749, 16.387], [7.68, 10.353, 15.495], [8.51, 7.961, 21.693], [9.518, 1.039, 23.504], [1.988, 2.965, 18.099], [0.453, 1.173, 20.417], [6.106, 1.041, 22.757], [8.304, 2.789, 23.851], [3.163, 8.039, 23.688], [6.996, 6.294, 22.132], [9.327, 2.52, 15.772], [1.705, 8.076, 16.368], [1.833, 9.785, 23.73], [4.028, 7.99, 21.815], [6.996, 2.79, 22.132], [1.457, 2.958, 20.151], [8.302, 6.283, 23.847], [7.53, 6.22, 20.056], [5.057, 3.776, 14.197], [10.081, 9.438, 19.67], [4.258, 9.693, 17.29], [9.52, 4.54, 23.492], [10.131, 6.151, 15.103], [6.447, 2.937, 18.482], [3.159, 1.037, 23.678], [0.082, 2.781, 22.788], [5.023, 9.786, 21.315], [6.996, 9.791, 22.135], [8.495, 4.586, 21.74], [2.721, 6.305, 21.942], [8.302, 9.785, 23.857], [0.081, 6.287, 22.791], [0.08, 9.785, 22.8], [6.106, 8.041, 22.759], [0.793, 4.534, 24.564], [4.079, 4.616, 21.84], [4.12, 1.038, 21.837], [3.27, 0.953, 17.738], [9.066, 4.639, 19.724], [3.407, 4.734, 18.183], [7.763, 4.477, 17.956], [9.518, 8.039, 23.5], [8.583, 8.084, 19.593], [3.161, 4.541, 23.676], [1.738, 9.917, 18.088], [0.03, 4.479, 16.96], [2.55, 9.822, 21.89], [9.694, 6.465, 18.771], [3.083, 4.293, 20.062], [0.32, 6.582, 17.032], [2.926, 8.334, 19.892], [0.793, 1.039, 24.574], [8.996, 0.85, 19.702], [6.904, 6.399, 16.237], [4.557, 6.748, 17.685], [0.364, 4.498, 20.458], [1.832, 2.786, 23.725], [0.792, 8.034, 24.572], [7.611, 9.872, 20.182], [1.521, 9.948, 20.139], [5.345, 4.632, 18.875], [9.843, 2.775, 18.812], [2.565, 2.688, 21.872], [0.628, 10.484, 14.317], [3.951, 5.279, 14.644], [0.963, 5.706, 13.971], [0.197, 2.746, 17.162], [7.48, 1.169, 18.168], [2.663, 0.86, 14.565], [2.217, 5.459, 15.32], [9.449, 6.241, 12.414], [3.009, 0.916, 19.817], [4.506, 7.072, 14.569], [2.905, 1.69, 12.979], [3.252, 7.676, 11.836], [7.23, 5.36, 13.466], [2.04, 6.212, 18.111], [4.168, 1.555, 15.55], [4.204, 4.155, 16.354], [3.948, 8.337, 13.366], [7.608, 2.854, 20.142], [8.198, 1.203, 16.454], [6.256, 8.659, 16.13], [8.189, 4.674, 15.376], [9.716, 8.338, 16.872], [7.066, 8.124, 18.257]]}, "structure_after_r2SCAN": {"cell_angstrom": [10.5, 10.5, 30.0], "elements": "O O Si O Si Si Si O O O O Si O O O O O O O Si O Si O Si O Si Si O O Si O Si O O O O O Si O O Si O Si Si O O Si O O O O Si Si O O O Si O Si O O O O O O O O Si O Si Si O O O O O Hf O O Hf Hf Hf O O Hf O O O O O Hf O O Hf Hf Hf Hf O O O O O Hf O Hf O O O Hf O O O O O O O Hf Hf Hf Hf Hf O Hf Hf O O O O O O Hf O O Hf O O O Hf O O Hf O O O O Ti Ti Ti O Ti O O O O O O O O O O Ti O Ti Pm Pm O O", "tags": "10101110010010010110101010010010010000111011101000000100111001110110001011212111111121122221121212111121122121122222111111212111111121111221111111111111111111111111111", "positions_angstrom": [[3.408, 1.242, 10.278], [4.858, 1.587, 7.895], [5.032, 6.921, 9.726], [4.294, 5.002, 6.973], [0.796, 4.142, 11.378], [2.287, 1.45, 11.457], [4.953, 3.012, 15.58], [9.667, 4.363, 6.378], [8.791, 8.791, 8.521], [1.507, 2.76, 10.997], [9.619, 6.216, 8.041], [8.195, 3.984, 6.999], [4.385, 5.844, 10.748], [8.882, 0.385, 5.426], [7.023, 5.058, 6.642], [7.805, 2.435, 10.873], [2.601, 3.229, 6.162], [5.448, 9.129, 12.861], [1.252, 0.202, 11.703], [2.325, 1.642, 6.263], [3.084, 5.4, 13.017], [7.65, 1.052, 6.272], [9.274, 0.468, 9.99], [9.894, 7.629, 8.777], [1.08, 7.226, 12.907], [5.708, 5.776, 7.23], [1.197, 8.036, 6.502], [4.568, 2.231, 18.165], [0.794, 8.129, 8.099], [0.125, 5.529, 6.947], [5.729, 8.261, 10.319], [8.999, 10.402, 8.527], [2.305, 1.253, 7.866], [9.314, 1.013, 12.518], [0.942, 1.291, 5.52], [7.701, 0.554, 7.824], [5.988, 5.991, 8.818], [3.509, 1.893, 8.772], [9.821, 9.015, 12.446], [0.591, 4.215, 12.998], [3.018, 6.113, 11.564], [0.524, 9.231, 5.649], [6.487, 8.824, 11.634], [0.02, 10.439, 12.76], [3.19, 9.71, 14.373], [8.339, 3.732, 8.595], [10.277, 7.546, 11.966], [3.242, 3.494, 8.782], [4.696, 9.592, 7.338], [5.389, 7.23, 6.569], [7.774, 2.646, 6.219], [4.857, 0.524, 6.637], [4.173, 8.086, 7.246], [7.584, 5.098, 10.873], [3.883, 7.493, 8.74], [3.593, 0.827, 5.654], [8.373, 3.837, 10.215], [9.923, 4.091, 10.568], [7.814, 5.971, 12.244], [1.544, 5.079, 7.607], [6.196, 0.616, 5.739], [7.334, 7.533, 12.095], [1.685, 1.208, 16.192], [10.238, 7.527, 10.354], [0.556, 6.672, 5.881], [7.213, 10.256, 11.376], [1.717, 5.416, 10.874], [10.387, 0.167, 6.006], [2.803, 8.039, 6.386], [2.924, 4.26, 7.377], [8.332, 0.938, 11.218], [10.269, 0.291, 7.617], [4.893, 2.881, 21.282], [8.351, 1.194, 21.765], [5.918, 4.658, 22.773], [9.723, 0.729, 17.323], [1.643, 6.404, 23.75], [4.907, 6.438, 21.22], [6.452, 2.815, 16.215], [2.934, 8.154, 17.954], [6.331, 6.232, 18.202], [0.383, 9.806, 16.372], [7.451, 10.374, 15.585], [8.322, 8.078, 21.718], [9.328, 1.156, 23.528], [1.849, 3.043, 18.068], [0.293, 1.265, 20.464], [5.917, 1.158, 22.78], [8.114, 2.905, 23.874], [2.973, 8.156, 23.711], [6.806, 6.41, 22.155], [9.173, 2.626, 15.787], [1.59, 8.132, 16.372], [1.644, 9.902, 23.753], [3.847, 8.106, 21.846], [6.807, 2.907, 22.155], [1.321, 3.035, 20.141], [8.113, 6.4, 23.87], [7.357, 6.331, 20.078], [4.932, 3.848, 14.192], [9.914, 9.539, 19.682], [4.143, 9.726, 17.299], [9.33, 4.656, 23.515], [10.026, 6.164, 15.118], [6.318, 3.017, 18.498], [2.969, 1.154, 23.701], [-0.108, 2.898, 22.812], [4.846, 9.905, 21.34], [6.807, 9.908, 22.158], [8.313, 4.7, 21.759], [2.534, 6.417, 21.969], [8.112, 9.902, 23.881], [-0.109, 6.403, 22.814], [-0.109, 9.902, 22.823], [5.916, 8.158, 22.782], [0.604, 4.651, 24.588], [3.889, 4.732, 21.862], [3.937, 1.155, 21.868], [3.162, 0.992, 17.744], [8.912, 4.742, 19.752], [3.255, 4.807, 18.177], [7.624, 4.566, 17.988], [9.329, 8.156, 23.524], [8.401, 8.191, 19.616], [2.971, 4.658, 23.7], [1.605, 9.978, 18.105], [-0.193, 4.576, 17.024], [2.373, 9.936, 21.915], [9.528, 6.571, 18.804], [2.919, 4.396, 20.053], [0.17, 6.669, 17.064], [2.773, 8.431, 19.925], [0.603, 1.156, 24.597], [8.841, 0.942, 19.761], [6.759, 6.458, 16.267], [4.408, 6.827, 17.694], [0.202, 4.558, 20.477], [1.642, 2.903, 23.748], [0.602, 8.15, 24.595], [7.432, 9.978, 20.201], [1.363, 10.048, 20.153], [5.187, 4.688, 18.87], [9.698, 2.843, 18.833], [2.388, 2.81, 21.893], [0.593, 10.498, 14.288], [3.879, 5.35, 14.672], [0.878, 5.73, 13.992], [0.028, 2.824, 17.186], [7.408, 1.275, 18.188], [2.626, 0.886, 14.564], [2.14, 5.474, 15.338], [9.417, 6.255, 12.407], [2.833, 1.025, 19.827], [4.457, 7.161, 14.598], [2.871, 1.698, 12.963], [3.189, 7.738, 11.796], [7.316, 5.225, 13.532], [1.886, 6.291, 18.133], [4.103, 1.618, 15.545], [4.123, 4.208, 16.374], [3.892, 8.375, 13.348], [7.452, 2.956, 20.17], [8.066, 1.25, 16.46], [6.058, 8.685, 16.202], [8.116, 4.75, 15.534], [9.606, 8.422, 16.876], [6.894, 8.212, 18.264]]}, "notes_on_the_results": {"known_limit": "Where our DFT code holds a lanthanide's 4f shell in the core, it uses pslibrary's PAW files with an added f projector. That projector was set by agreement with VASP, so a repeat in VASP isn't wholly independent. "}, "run_times": ["melt and quench of 2 cells with the learned potential PET-MAD, 64 runs (167 atoms): 2,032 to 8,424 s each on 4 vCPUs (AMD EPYC, Intel Xeon).", "r²SCAN relaxation in our DFT code, 128 runs (167 atoms): 123 to 1,285 s each on 16 vCPUs (AMD EPYC, Intel Xeon).", "HSE06 single point in our DFT code, 4 runs (167 atoms): 502 to 1,219 s each on 16 vCPUs (AMD EPYC, Intel Xeon)."]}